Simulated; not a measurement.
{"formula": "Ba2GaGe", "space_group": "P2_1/m", "property": "magnetic moments under pressure", "method": {"name": "r²SCAN, from cells of slightly less and more volume with the shape and atoms relaxed, at 0 K", "program": "dft", "known_error": "In our tests of r²SCAN on three strongly magnetic metals, the net moment's fall with pressure was within 12% of the measured one in two of them, but three times too small in YFe₂, and in 29 crystals whose d ln m/d ln V was 1 or more, another meta-GGA found no magnetic order in half, and typically differed by a factor of two in the rest."}, "caution": "The crystal's structure or ground state is in some doubt; see the notes after the results.", "values": {"log_moment_slope_with_log_volume": 0.2, "hydrostatic_bulk_modulus_GPa": 27.8}, "structure": {"cell": {"a": 6.769, "b": 4.377, "c": 9.774, "beta": 108.28}, "sites": [["Ba", "2e", 0.2052, 0.25, 0.4304], ["Ba", "2e", 0.7105, 0.25, 0.9305], ["Ga", "2e", 0.66, 0.25, 0.2789], ["Ge", "2e", 0.157, 0.25, 0.7822]], "relaxed_in": "r²SCAN", "starting_structure": "a calculated one from the Alexandria database"}, "ground_state": {"method": "r²SCAN", "program": "dft", "energy_above_hull_meV_per_atom": 32, "magnetic_order": "antiferromagnetic"}, "notes_on_the_results": {"notes": ["With 2% less and more volume (steps of 0.02 in ln V), and the shape and atoms relaxed, in the same magnetic order, the pressure changes by +0.58 and −0.53 GPa, which is a bulk modulus of 27.8 GPa. Each 1% of volume changes a by 0.46%, b by 0.28% and c by 0.34%, and the angles too.", "The integral of the spin density's size, which is 0.19 μB per atom, changes by −0.47% when squeezed and by +0.34% when stretched, so d ln m/d ln V is 0.20.", "The remaining notes are on the crystal's structure and ground state.", "Only some starts reach its moments, and DFT often gives such a metal moments that the real one lacks, so this one's may not be real."]}, "run_times": {"this_property": ["r²SCAN relaxation in a fixed cell, 9 runs (8 atoms, 324 k-points, spin-polarised): from 57 s (2 steps) to 2.8 min (4 steps) on 16 vCPUs (Intel Xeon), summing to 14 min."]}}